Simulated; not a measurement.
{"material": "ScRu on InGaP₂(001)", "family": "metallic compounds on III–V and II–VI semiconductors", "design": {"semiconductor": "InGaP2", "face": "(001)", "contact": "ScRu"}, "name": "ScRu on InGaP₂(001)", "semiconductor": "InGaP2", "semiconductor_face": "(001)", "contact": "ScRu", "contact_structure": "relaxed from COD 1523180", "contact_space_group": "Pm-3m", "spin": "none, so any magnetic order is left out", "terminating_element": null, "segregated_element": null, "method": "Periodic cells of alternating semiconductor and contact, each with two interfaces and its own orientation of the contact, which takes the strain. The learned potential PET-MAD chose each cell's endings and arrangement. Our DFT code then relaxed all but the semiconductor's middle in r²SCAN (PAW, 480 eV). A barrier joins r²SCAN's Fermi level to the bulk's HSE06 band edges through the electrostatic potential in that middle, with spin–orbit coupling in the valence edge. It and the interface energy are means of the cell's two interfaces. The interface energy is against the bulk semiconductor and the strained contact, whose strain energy is the learned potential's, at the chemical potentials given, which are in the middle of any range that is left free, and against the pure element for any added atoms. That with no reservoir has each cell at the potentials that favour it least, of those that the two crystals allow with the difference between the two mixed elements held as given. A relaxation has settled once its forces are under 0.12 eV/Å and the next step promises under 0.03 eV, or once they are under 0.35 eV/Å and two steps have gained under 0.03 eV.", "check_against_measurements": {"summary": "This method failed its comparison with measurements on such contacts. Against 47 published barriers of cleanly laid contacts on III–V crystals, nearly all pure metals and two on an antimony-covered face, it was 0.30 eV off (root mean square), and 0.19 eV too low on average. The difference between two contacts on one crystal was 0.22 eV off, which is worse than the 0.17 eV of predicting none, though the difference between two semiconductors under one metal did beat that. These compounds, the ordered alloys and interface energies are unchecked. So these values are this method's, and aren't known to be a real contact's.", "properties": {}}, "notes": ["every interface is clean and at 0 K; the search lets the outer 3 to 4 Å of each crystal mix, which for a reactive metal can take up most or all of the contact, as that may be only 11 Å thick", "the search is short and can miss the lowest arrangement, and the barriers have no image lowering or band bending", "the k-mesh is shifted to leave out the zone's centre, so states at a band's very edge aren't sampled; a negative barrier means that the Fermi level lies in the band, and its size is rough", "VASP supplied the band edges' small steps from the k-mesh to the true extrema, and the spin–orbit shift", "the two mixed elements' chemical potentials differ as the energies of formation of InP and GaP do, or as nearly as the contact allows", "InGaP₂ is an ordered crystal, which stands for the alloy with equal parts"], "caution": "Some of these results are doubtful; see the notes after them.", "electron_barrier_eV": 0.46, "hole_barrier_eV": 1.27, "hse06_band_gap_eV": 1.73, "interface_energy_J_per_m2": -0.7, "interface_energy_with_no_reservoir_J_per_m2": 0.03, "values_are": "means over the cells", "cells_without_a_result": 0, "barrier_standard_error_eV": 0.14, "barrier_standard_error_is": "from the 0.14 eV by which such a contact's cells usually scatter", "chemical_potentials_against_the_elements_eV": {"In": -0.35, "Ga": -0.64, "P": -0.35, "Sc": -0.58, "Ru": -0.58}, "cells": [{"contact_face": "(100)", "contact_strains_percent": [-0.9, -0.9], "area_angstrom2": 80.1, "formula": "Ga20In20P46Ru32Sc41", "electron_barrier_eV": 0.46, "hole_barrier_eV": 1.27, "interface_energy_J_per_m2": -0.7, "k_mesh": [4, 4, 1], "largest_force_eV_per_angstrom": 0.102, "relaxation_settled": true, "thickest_mixed_layer_angstrom": 3.4, "contact_atoms": 73, "contact_atoms_over_3.6_angstrom_from_the_semiconductors": 41, "structure_from_the_learned_potential": {"lattice_angstrom": [[4.002, 8.004, 0.0], [-8.004, 4.002, 0.0], [-2.746, -1.365, 39.187]], "species": ["Sc", "Sc", "Sc", "Sc", "Sc", "Sc", "Sc", "Sc", "Ru", "Ru", "Ru", "Ru", "Ru", "Ru", "Ru", "Ru", "P", "Sc", "Sc", "Sc", "Sc", "Sc", "Sc", "Sc", "P", "P", "P", "P", "In", "Sc", "In", "In", "In", "In", "P", "P", "P", "P", "P", "Ga", "Ga", "Ga", "Ga", "Ga", "P", "P", "P", "P", "P", "In", "In", "In", "In", "In", "P", "P", "P", "P", "P", "Ga", "Ga", "Ga", "Ga", "Ga", "P", "P", "P", "P", "P", "In", "In", "In", "In", "In", "P", "P", "P", "P", "P", "Ga", "Ga", "Ga", "Ga", "Ga", "P", "P", "P", "P", "P", "In", "In", "In", "In", "In", "P", "P", "P", "P", "P", "Ga", "Ga", "Ga", "Ga", "Sc", "P", "Ga", "P", "P", "P", "P", "P", "Sc", "Sc", "Sc", "Sc", "Sc", "Sc", "Sc", "Sc", "Ru", "Ru", "Ru", "Ru", "Ru", "Ru", "Ru", "Ru", "Sc", "Sc", "Sc", "Sc", "Sc", "Sc", "Sc", "Sc", "Ru", "Ru", "Ru", "Ru", "Ru", "Ru", "Ru", "Ru", "Sc", "Sc", "Sc", "Sc", "Sc", "Sc", "Sc", "Sc", "Ru", "Ru", "Ru", "Ru", "Ru", "Ru", "Ru", "Ru"], "cartesian_positions_angstrom": [[-2.788, 9.132, -16.444], [1.215, 7.137, -16.362], [-4.782, 5.13, -16.285], [-5.815, 8.115, -16.241], [-1.783, 6.105, -16.228], [-3.757, 2.146, -16.225], [-7.798, 4.164, -16.216], [-0.789, 3.131, -16.111], [-4.71, 10.072, -14.667], [-0.872, 8.19, -14.65], [-5.831, 3.052, -14.645], [-3.762, 7.198, -14.614], [-6.778, 6.122, -14.491], [0.208, 5.123, -14.487], [-1.782, 1.164, -14.482], [-2.775, 4.132, -14.462], [-2.811, 9.123, -13.72], [1.234, 7.132, -13.364], [-4.763, 5.087, -13.182], [-1.861, 6.411, -12.953], [-5.604, 8.166, -12.941], [-4.079, 2.062, -12.955], [-3.689, 11.739, -12.889], [-0.82, 3.163, -12.857], [-6.772, 5.93, -11.986], [0.282, 5.383, -11.849], [2.081, 8.874, -11.789], [-2.913, 4.269, -11.619], [-2.149, 9.688, -10.422], [0.222, 7.76, -10.292], [-2.306, 6.363, -9.904], [-2.017, 2.532, -9.811], [2.082, 5.317, -9.782], [-5.972, 6.547, -9.7], [-0.122, 9.906, -8.477], [-3.885, 10.012, -8.441], [-0.053, 6.005, -8.362], [-0.03, 2.086, -8.308], [-4.06, 5.957, -8.199], [-4.049, 3.9, -7.024], [-3.957, 8.045, -7.006], [0.002, -0.006, -7.098], [-0.011, 4.014, -6.957], [0.045, 8.001, -7.005], [-6.036, 3.988, -5.734], [2.021, 4.029, -5.716], [2.04, 7.998, -5.736], [-2.037, 3.992, -5.72], [-1.962, 8.009, -5.717], [-2.001, 10.005, -4.164], [-6.003, 6.003, -4.164], [2.001, 6.003, -4.164], [-2.001, 2.001, -4.164], [-2.001, 6.003, -4.164], [0.0, 10.005, -2.616], [-4.002, 6.003, -2.616], [-4.002, 10.005, -2.616], [0.0, 2.001, -2.616], [0.0, 6.003, -2.616], [-4.002, 4.002, -1.308], [-4.002, 8.004, -1.308], [0.0, 0.0, -1.308], [0.0, 4.002, -1.308], [0.0, 8.004, -1.308], [-6.003, 4.002, 0.0], [2.001, 4.002, 0.0], [2.001, 8.004, 0.0], [-2.001, 4.002, 0.0], [-2.001, 8.004, 0.0], [-2.001, 10.005, 1.549], [-6.003, 6.003, 1.549], [2.001, 6.003, 1.549], [-2.001, 2.001, 1.549], [-2.001, 6.003, 1.549], [0.0, 10.005, 3.098], [-4.002, 6.003, 3.098], [-4.002, 10.005, 3.098], [0.0, 2.001, 3.098], [0.0, 6.003, 3.098], [-4.002, 4.002, 4.406], [-4.002, 8.004, 4.406], [0.0, 0.0, 4.406], [0.0, 4.002, 4.406], [0.0, 8.004, 4.406], [-6.021, 3.915, 5.75], [2.01, 4.012, 5.708], [2.021, 7.95, 5.729], [-1.989, 4.037, 5.719], [-2.023, 8.055, 5.705], [-5.906, 5.972, 7.158], [-1.957, 1.996, 7.178], [-2.003, 6.083, 7.228], [1.983, 5.958, 7.324], [-2.057, 9.94, 7.399], [0.096, 9.852, 8.769], [0.078, 2.208, 8.776], [-0.052, 6.147, 8.836], [-3.981, 5.958, 8.797], [-4.1, 10.03, 9.0], [-3.943, 3.86, 9.928], [-7.923, 4.161, 9.976], [-0.49, 4.188, 10.08], [0.525, 8.045, 10.256], [-5.755, 6.375, 10.593], [-5.922, 3.849, 11.208], [-4.485, 9.316, 11.364], [-2.312, 3.835, 11.63], [1.146, 4.547, 11.69], [2.525, 8.488, 11.705], [-3.74, 6.894, 12.157], [-0.656, 7.836, 12.22], [-3.442, 1.843, 13.251], [-1.583, 5.754, 13.27], [-0.461, 2.742, 13.297], [1.49, 6.687, 13.321], [-3.509, 11.73, 13.329], [-4.6, 4.743, 13.365], [-2.563, 8.89, 13.428], [-5.557, 7.743, 13.72], [-1.519, 0.771, 14.786], [-0.481, 7.801, 14.812], [-2.509, 3.755, 14.831], [-3.497, 6.762, 14.879], [-6.558, 5.722, 14.929], [0.42, 4.77, 14.934], [-5.502, 2.779, 14.944], [-4.526, 9.813, 14.977], [-3.505, 1.765, 16.506], [-1.527, 5.777, 16.502], [-0.541, 2.759, 16.53], [1.464, 6.79, 16.536], [-7.534, 3.775, 16.556], [-4.511, 4.762, 16.56], [-2.498, 8.768, 16.572], [-5.521, 7.766, 16.669], [-3.507, 6.759, 18.113], [-2.526, 3.756, 18.122], [0.459, 4.773, 18.12], [-6.535, 5.754, 18.138], [-5.516, 2.762, 18.151], [-0.514, 7.777, 18.113], [-1.534, 0.77, 18.121], [-4.523, 9.783, 18.141], [-4.524, 4.758, 19.748], [-3.527, 1.767, 19.77], [-0.536, 2.765, 19.737], [-7.531, 3.767, 19.735], [-2.516, 8.775, 19.751], [-1.526, 5.769, 19.699], [1.472, 6.779, 19.741], [-5.529, 7.771, 19.714], [-3.514, 6.759, 21.321], [-2.54, 3.745, 21.375], [0.456, 4.777, 21.315], [-6.541, 5.743, 21.336], [-5.517, 2.758, 21.394], [-0.517, 7.787, 21.373], [-1.542, 0.767, 21.381], [-4.522, 9.79, 21.333]]}, "structure_relaxed_in_r2scan": {"lattice_angstrom": [[4.002, 8.004, 0.0], [-8.004, 4.002, 0.0], [-2.737, -1.356, 39.183]], "species": ["Sc", "Sc", "Sc", "Sc", "Sc", "Sc", "Sc", "Sc", "Ru", "Ru", "Ru", "Ru", "Ru", "Ru", "Ru", "Ru", "P", "Sc", "Sc", "Sc", "Sc", "Sc", "Sc", "Sc", "P", "P", "P", "P", "In", "Sc", "In", "In", "In", "In", "P", "P", "P", "P", "P", "Ga", "Ga", "Ga", "Ga", "Ga", "P", "P", "P", "P", "P", "In", "In", "In", "In", "In", "P", "P", "P", "P", "P", "Ga", "Ga", "Ga", "Ga", "Ga", "P", "P", "P", "P", "P", "In", "In", "In", "In", "In", "P", "P", "P", "P", "P", "Ga", "Ga", "Ga", "Ga", "Ga", "P", "P", "P", "P", "P", "In", "In", "In", "In", "In", "P", "P", "P", "P", "P", "Ga", "Ga", "Ga", "Ga", "Sc", "P", "Ga", "P", "P", "P", "P", "P", "Sc", "Sc", "Sc", "Sc", "Sc", "Sc", "Sc", "Sc", "Ru", "Ru", "Ru", "Ru", "Ru", "Ru", "Ru", "Ru", "Sc", "Sc", "Sc", "Sc", "Sc", "Sc", "Sc", "Sc", "Ru", "Ru", "Ru", "Ru", "Ru", "Ru", "Ru", "Ru", "Sc", "Sc", "Sc", "Sc", "Sc", "Sc", "Sc", "Sc", "Ru", "Ru", "Ru", "Ru", "Ru", "Ru", "Ru", "Ru"], "cartesian_positions_angstrom": [[-2.791, 9.126, -16.453], [1.212, 7.13, -16.386], [-4.784, 5.123, -16.314], [-5.811, 8.109, -16.257], [-1.78, 6.101, -16.245], [-3.76, 2.13, -16.236], [-7.804, 4.156, -16.246], [-0.777, 3.124, -16.167], [-4.715, 10.061, -14.666], [-0.874, 8.174, -14.655], [-5.835, 3.04, -14.646], [-3.766, 7.183, -14.619], [-6.744, 6.115, -14.536], [0.233, 5.132, -14.515], [-1.779, 1.148, -14.503], [-2.784, 4.129, -14.476], [-2.814, 9.11, -13.725], [1.23, 7.132, -13.362], [-4.776, 5.061, -13.174], [-1.866, 6.396, -12.994], [-5.575, 8.151, -12.959], [-4.08, 2.044, -12.965], [-3.713, 11.805, -12.974], [-0.786, 3.155, -12.918], [-6.769, 5.939, -11.959], [0.279, 5.381, -11.831], [2.064, 8.853, -11.766], [-2.913, 4.232, -11.613], [-2.105, 9.769, -10.396], [0.207, 7.741, -10.339], [-2.298, 6.334, -9.948], [-2.042, 2.502, -9.81], [2.053, 5.305, -9.755], [-5.97, 6.546, -9.68], [-0.115, 9.907, -8.418], [-3.893, 10.039, -8.447], [-0.049, 6.008, -8.325], [-0.047, 2.084, -8.3], [-4.04, 5.953, -8.202], [-4.05, 3.905, -7.017], [-3.96, 8.054, -7.026], [-0.01, -0.003, -7.098], [-0.024, 4.017, -6.955], [0.05, 7.993, -6.99], [-6.04, 3.995, -5.725], [2.017, 4.023, -5.713], [2.037, 7.997, -5.715], [-2.044, 3.996, -5.7], [-1.97, 8.011, -5.707], [-2.001, 10.005, -4.164], [-6.003, 6.003, -4.164], [2.001, 6.003, -4.164], [-2.001, 2.001, -4.164], [-2.001, 6.003, -4.164], [0.0, 10.005, -2.616], [-4.002, 6.003, -2.616], [-4.002, 10.005, -2.616], [0.0, 2.001, -2.616], [0.0, 6.003, -2.616], [-4.002, 4.002, -1.308], [-4.002, 8.004, -1.308], [0.0, 0.0, -1.308], [0.0, 4.002, -1.308], [0.0, 8.004, -1.308], [-6.003, 4.002, 0.0], [2.001, 4.002, 0.0], [2.001, 8.004, 0.0], [-2.001, 4.002, 0.0], [-2.001, 8.004, 0.0], [-2.001, 10.005, 1.549], [-6.003, 6.003, 1.549], [2.001, 6.003, 1.549], [-2.001, 2.001, 1.549], [-2.001, 6.003, 1.549], [0.0, 10.005, 3.098], [-4.002, 6.003, 3.098], [-4.002, 10.005, 3.098], [0.0, 2.001, 3.098], [0.0, 6.003, 3.098], [-4.002, 4.002, 4.406], [-4.002, 8.004, 4.406], [0.0, 0.0, 4.406], [0.0, 4.002, 4.406], [0.0, 8.004, 4.406], [-6.021, 3.918, 5.742], [2.014, 4.015, 5.697], [2.017, 7.954, 5.719], [-1.989, 4.042, 5.718], [-2.024, 8.051, 5.696], [-5.898, 5.979, 7.17], [-1.96, 1.996, 7.189], [-2.012, 6.089, 7.246], [1.996, 5.956, 7.333], [-2.06, 9.936, 7.404], [0.091, 9.867, 8.764], [0.088, 2.218, 8.765], [-0.047, 6.15, 8.824], [-3.982, 5.973, 8.817], [-4.089, 10.02, 8.996], [-3.957, 3.868, 9.944], [-7.882, 4.159, 9.951], [-0.473, 4.201, 10.085], [0.519, 8.055, 10.248], [-5.76, 6.38, 10.635], [-5.919, 3.825, 11.221], [-4.502, 9.359, 11.403], [-2.287, 3.803, 11.599], [1.132, 4.557, 11.712], [2.506, 8.446, 11.606], [-3.732, 6.867, 12.179], [-0.669, 7.843, 12.193], [-3.431, 1.833, 13.282], [-1.593, 5.757, 13.255], [-0.464, 2.734, 13.314], [1.485, 6.703, 13.336], [-3.541, 11.757, 13.323], [-4.627, 4.746, 13.375], [-2.557, 8.903, 13.43], [-5.565, 7.732, 13.702], [-1.52, 0.764, 14.837], [-0.487, 7.793, 14.831], [-2.505, 3.762, 14.84], [-3.506, 6.765, 14.877], [-6.571, 5.719, 14.947], [0.423, 4.768, 14.923], [-5.511, 2.79, 14.911], [-4.526, 9.812, 14.969], [-3.515, 1.763, 16.518], [-1.52, 5.78, 16.51], [-0.538, 2.764, 16.545], [1.462, 6.78, 16.546], [-7.533, 3.771, 16.571], [-4.513, 4.755, 16.562], [-2.49, 8.775, 16.572], [-5.521, 7.766, 16.654], [-3.519, 6.761, 18.098], [-2.527, 3.756, 18.117], [0.47, 4.767, 18.111], [-6.522, 5.768, 18.138], [-5.517, 2.773, 18.146], [-0.516, 7.776, 18.105], [-1.53, 0.771, 18.118], [-4.52, 9.774, 18.134], [-4.517, 4.753, 19.746], [-3.524, 1.759, 19.756], [-0.541, 2.76, 19.734], [-7.537, 3.766, 19.726], [-2.508, 8.769, 19.745], [-1.524, 5.772, 19.684], [1.467, 6.787, 19.737], [-5.526, 7.776, 19.716], [-3.512, 6.762, 21.328], [-2.534, 3.754, 21.368], [0.459, 4.777, 21.318], [-6.532, 5.752, 21.341], [-5.518, 2.761, 21.392], [-0.52, 7.79, 21.369], [-1.532, 0.768, 21.38], [-4.518, 9.79, 21.341]]}}], "notes_on_the_results": {"notes": ["in cell 1 the two interfaces together are rich in the semiconductor's anions, as the search could choose among a face's endings and add atoms; a real contact with fewer to draw on could have another barrier", "in its cell the two crystals have mixed, so the interface isn't abrupt: the barrier there is that of the mixed layer found, and not of the contact's own crystal and face, and the interface energy includes the heat of that reaction, as far as this thin cell and short search let it go", "the search could add or remove atoms at the chemical potentials given, as if from a reservoir, and the interface energy includes what that gained; had the two crystals been their only source, with pure elements left over or the alloy's proportions shifted, the same cells would give 0.03 J/m², or less if those elements reacted in turn", "along (001) this ordered alloy is a stack of pure planes, and the search tried only three of each face's four endings, so which parent compound's layer meets the contact, and a surplus of up to a plane, may come from that limit or from only a slight preference"]}, "run_times": ["structure search with the learned potential PET-MAD, 3 runs (152 to 164 atoms): 684 to 947 s each on 16 vCPUs (AMD EPYC).", "r²SCAN relaxation in our DFT code (159 atoms): 204 s on 16 vCPUs (AMD EPYC).", "r²SCAN single point in our DFT code (159 atoms): 379 s on 60 vCPUs (AMD EPYC)."]}